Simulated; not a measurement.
{"formula": "FeRh5Ir6", "space_group": "Immm", "property": "altermagnetism and spin splitting", "method": {"name": "r²SCAN", "program": "dft", "known_error": "Its classing of a given order agreed with a second analysis for all 137 antiferromagnets in our tests, so it is as sure as the calculated order and structure."}, "notes": ["The values leave out spin–orbit coupling.", "The remaining notes are on the crystal's structure and ground state.", "r²SCAN puts the magnetic metals Cr, Fe and Co too low in energy beside many of their compounds, so one that has been made can seem unstable, most of all where that element is among its competing phases.", "r²SCAN can give a metal moments that are too large, or that the real one lacks, and can choose the wrong order."], "structure": {"cell": {"a": 3.816, "b": 7.618, "c": 11.438}, "sites": [["Fe", "2a", 0, 0, 0], ["Rh", "2d", 0.5, 0, 0.5], ["Rh", "4i", 0, 0, 0.3339], ["Rh", "4j", 0.5, 0, 0.1656], ["Ir", "4h", 0, 0.2517, 0.5], ["Ir", "8l", 0, 0.2483, 0.1661]], "relaxed_in": "r²SCAN", "starting_structure": "a calculated one from the Alexandria database"}, "values": {"is_altermagnet": false, "largest_spin_moment_within_a_sphere_μB": 3.24}, "ground_state": {"method": "r²SCAN", "program": "dft", "energy_above_hull_meV_per_atom": 25, "magnetic_order": "antiferromagnetic"}, "notes_on_the_results": {"notes": ["In the calculated order, spins are parallel out to 3.82 Å, and opposed in all of the Fe–Fe pairs at 7.13 Å and in none at 7.63 Å. The real crystal's pattern can be another.", "It isn't an altermagnet, since a translation takes one spin's atoms to the other's, which makes the two spins' bands the same at every k-point. None of the orders that were searched is one."]}}